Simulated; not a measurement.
{"material": "amorphous SiO₂/largely crystalline HfO₂ with an oxide layer of 50% Hg and 50% Mo", "family": "dipole layers between amorphous silica and largely crystalline hafnia", "design": {"dopant": "Mo", "codopant": "Hg", "share": 50}, "added_cations_1e14_per_cm2": {"Hg": 3.63, "Mo": 3.63}, "method": "Learned potentials made this structure. NEP89 quenched the two films, and PET-MAD relaxed them, and then, with every mass set to 25 u, melted the middle of the stack at 5000 K, held it at 3200 K for 4.5 ps, cooled it to 1400 K in 9 ps and then to 100 K, and relaxed it. r²SCAN at 500 eV (PAW, Γ point, dipole correction) then relaxed it for up to 12 steps, towards 0.12 eV/Å. Atoms tagged 0 stayed where the potentials put them, and those tagged 2 moved as one body. The undoped stacks' and crystalline oxides' values were calculated beforehand in the DFT code, with the same PAW files. A threshold shift is the vacuum step of a blank, which is the same stack with a layer of HfO₂, less this stack's.", "check_against_measurements": "This method missed its check: for six elements, differences between mean shifts were 0.32 V off, where 0.25 was allowed and predicting no change gives 0.44. That supports a large change's direction, and not its size. The other quantities are unchecked. No measured shift was compared for Hg. No measured shift was compared for Mo.", "limits": "There is no silicon channel, gate metal or fixed charge, and the layer was put at the interface by hand. The potentials have no explicit long-range electrostatics. PET-MAD's energies favour large dipoles more than r²SCAN's do, so it probably exaggerates differences between layers. The slab's free faces can set its gap. The melt's height is fixed by an assumed volume for each oxide, which the added thickness mostly repeats.", "note": "This is one small glass. Its step scatters from glass to glass by 0.6 to 1.2 V, depending on the layer, so only the mean of many is a prediction. A state's shares are as the DFT code divides it among the atoms, and another division would give other shares.", "zero_of_the_shifts": "The blank only adds HfO₂ to HfO₂, which should shift nothing, yet its vacuum step lies 0.26 ± 0.05 V from that of the stack with no layer, for an unknown cause. So the zero of these shifts is unsure by about that much, and those from the blank were mostly more negative than the measured ones.", "threshold_shift_of_all_cells_V": {"mean": -0.669, "standard_error": 0.073, "cells": 98, "mean_from_the_stack_with_no_layer": -0.416}, "r2SCAN": {"vacuum_step_hafnia_less_silica_eV": -1.517, "slab_gap_eV": 0.795, "highest_filled_state_shares": {"Si": 0.06, "O": 0.94, "Hf": 0.0, "Hg": 0.0, "Mo": 0.0}, "lowest_empty_state_shares": {"Si": 0.0, "O": 0.39, "Hf": 0.01, "Hg": 0.06, "Mo": 0.52}, "threshold_shift_V": 0.125, "largest_force_left_eV_per_angstrom": 0.264, "dopants": {"Hg": {"effective_coordination_number": 2.2, "oxygen_bond_angstrom": 2.024, "share_of_its_oxygens_on_Si": 0.11, "share_of_its_oxygens_on_Hf": 0.67}, "Mo": {"effective_coordination_number": 4.16, "oxygen_bond_angstrom": 1.804, "share_of_its_oxygens_on_Si": 0.06, "share_of_its_oxygens_on_Hf": 0.59}}, "Si_O_Si_bridges": 46, "oxygens_on_one_Si": 4, "O_O_bonds": 0}, "structure_from_the_learned_potentials": {"cell_angstrom": [10.5, 10.5, 30.0], "elements": "Si O O O O O O O O O Si Si O Si O O O O O Si O O Si Si Si O O Si O O O O O Si Si Si Si O O O Si O Si O O Si O Si O O O O O O O Si Si O O Si O Si Si O O Si O O O O O Si Hf Hf O Hf Hf O O O Hf O Hf O O O O O O O O O O O Hf Hf O O O O O O O O O O O Hf O O O Hf O Hf Hf O Hf O O Hf O Hf Hf O O Hf O O Hf O O Hf Hf O Hf O O O Hf O Hf O O Hf O O O O O Hg O Hg O O Mo Mo O Hg Mo O O O O O O Mo O Hg", "tags": "010010000000111110100001100110100011110101010110101010110010011000011110111212122212222222211122112221121221121212111212122211122111212111121221111111111111111111111111", "positions_angstrom": [[1.001, 0.464, 6.31], [0.888, 9.272, 10.08], [0.733, 9.462, 5.684], [10.414, 1.648, 5.969], [2.806, 8.988, 11.972], [9.079, 9.995, 8.648], [3.467, 5.588, 7.523], [7.79, 6.24, 5.322], [2.524, 7.428, 5.697], [0.857, 7.606, 7.635], [3.625, 1.691, 6.774], [9.263, 5.832, 5.905], [9.055, 1.996, 12.544], [4.225, 9.698, 11.784], [0.384, 5.016, 14.687], [7.454, 4.113, 12.251], [7.046, 6.602, 11.685], [1.061, 4.887, 7.872], [0.588, 10.318, 12.569], [0.24, 6.236, 8.265], [2.949, 3.075, 7.261], [9.174, 3.035, 8.002], [0.988, 7.881, 6.033], [7.956, 5.338, 11.324], [3.301, 2.669, 10.501], [4.939, 6.402, 5.374], [7.831, 2.153, 5.944], [9.67, 0.518, 12.098], [0.333, 6.323, 9.866], [4.55, 7.909, 7.454], [4.803, 2.13, 9.971], [6.599, 3.22, 8.002], [0.977, 0.293, 7.916], [2.572, 4.368, 8.135], [7.665, 2.555, 11.872], [0.057, 10.412, 9.251], [0.338, 6.235, 11.462], [7.432, 8.97, 10.485], [10.41, 6.859, 5.313], [5.376, 8.596, 12.133], [3.802, 6.824, 6.489], [7.754, 2.391, 10.262], [9.294, 2.764, 6.378], [8.005, 4.848, 9.76], [5.089, 1.95, 6.106], [6.338, 7.892, 11.036], [2.954, 4.074, 9.683], [7.906, 3.385, 8.979], [9.409, 5.698, 11.912], [3.947, 0.714, 8.007], [4.246, 0.483, 12.779], [9.305, 6.053, 7.529], [8.598, 10.046, 12.865], [6.349, 5.993, 7.484], [1.352, 5.048, 12.101], [4.76, 2.025, 12.865], [7.565, 9.588, 8.978], [6.233, 4.165, 5.547], [0.662, 7.656, 12.123], [6.339, 5.727, 5.878], [6.504, 0.295, 8.752], [4.982, 0.695, 9.23], [1.246, 9.121, 11.658], [2.498, 0.951, 5.862], [7.126, 8.416, 7.959], [6.422, 2.822, 6.415], [9.533, 4.225, 5.653], [3.116, 4.649, 14.55], [5.56, 7.263, 9.759], [2.174, 1.602, 10.524], [4.521, 10.034, 10.245], [5.906, 7.376, 8.189], [0.146, 0.273, 19.39], [8.778, 2.939, 20.582], [9.422, 8.424, 15.637], [8.86, 7.029, 24.259], [3.904, 0.125, 19.252], [1.856, 8.283, 22.674], [5.498, 1.325, 19.008], [1.859, 0.309, 22.869], [3.609, 9.696, 23.158], [5.358, 8.284, 22.676], [5.595, 7.899, 20.504], [0.112, 5.879, 24.682], [3.608, 3.072, 24.629], [8.859, 5.557, 22.873], [0.109, 8.319, 24.631], [5.357, 3.033, 22.673], [7.105, 3.071, 24.628], [7.108, 8.322, 24.634], [3.61, 0.632, 24.683], [1.288, 2.485, 14.159], [7.139, 1.628, 20.852], [1.546, 7.936, 16.417], [3.609, 4.444, 23.158], [0.109, 9.694, 23.161], [3.445, 5.309, 17.183], [5.554, 6.486, 18.926], [0.109, 3.071, 24.627], [7.108, 0.632, 24.687], [1.859, 3.034, 22.673], [7.294, 10.421, 16.038], [8.972, 4.224, 18.934], [3.61, 5.882, 24.685], [3.497, 9.452, 20.88], [8.858, 8.284, 22.676], [5.361, 0.308, 22.869], [8.035, 9.234, 14.597], [3.461, 4.134, 21.01], [5.358, 5.558, 22.87], [7.37, 6.983, 20.66], [7.108, 9.694, 23.163], [10.449, 4.247, 21.09], [1.86, 7.029, 24.256], [5.458, 2.822, 20.548], [5.046, 3.908, 18.972], [7.225, 0.208, 19.426], [8.858, 0.307, 22.874], [3.652, 1.674, 20.786], [5.359, 1.779, 24.256], [5.61, 9.367, 19.106], [8.859, 1.78, 24.258], [5.358, 7.029, 24.259], [7.107, 5.883, 24.683], [7.259, 9.479, 21.022], [10.285, 8.469, 17.378], [6.9, 7.74, 14.3], [0.109, 0.632, 24.683], [1.86, 1.781, 24.256], [8.911, 9.392, 18.872], [10.49, 9.611, 21.06], [2.019, 7.895, 20.527], [7.107, 4.445, 23.158], [1.899, 6.19, 19.273], [0.11, 4.445, 23.157], [1.692, 3.668, 19.193], [7.092, 4.097, 21.022], [8.957, 1.423, 19.173], [8.98, 8.099, 20.547], [1.862, 5.559, 22.866], [0.102, 5.441, 19.503], [3.605, 8.323, 24.628], [8.858, 3.033, 22.674], [3.83, 5.466, 19.343], [9.919, 0.769, 10.511], [0.372, 1.816, 20.864], [4.356, 7.851, 15.891], [4.712, 2.476, 14.455], [1.199, 8.966, 18.94], [6.411, 6.116, 15.212], [2.013, 1.119, 19.19], [7.239, 5.342, 18.741], [0.159, 0.085, 17.197], [6.344, 1.847, 12.481], [3.185, 8.447, 16.979], [1.522, 4.228, 13.758], [3.826, 6.837, 20.886], [5.943, 1.172, 15.393], [4.069, 4.072, 16.111], [3.431, 10.228, 17.222], [5.874, 4.375, 16.096], [9.598, 6.928, 18.511], [3.554, 2.622, 16.813], [0.13, 6.942, 20.899], [3.814, 3.09, 12.083], [2.015, 2.615, 20.555], [3.523, 7.868, 18.605], [0.779, 1.248, 15.726]]}, "structure_after_r2SCAN": {"cell_angstrom": [10.5, 10.5, 30.0], "elements": "Si O O O O O O O O O Si Si O Si O O O O O Si O O Si Si Si O O Si O O O O O Si Si Si Si O O O Si O Si O O Si O Si O O O O O O O Si Si O O Si O Si Si O O Si O O O O O Si Hf Hf O Hf Hf O O O Hf O Hf O O O O O O O O O O O Hf Hf O O O O O O O O O O O Hf O O O Hf O Hf Hf O Hf O O Hf O Hf Hf O O Hf O O Hf O O Hf Hf O Hf O O O Hf O Hf O O Hf O O O O O Hg O Hg O O Mo Mo O Hg Mo O O O O O O Mo O Hg", "tags": "010010000000111110100001100110100011110101010110101010110010011000011110111212122212222222211122112221121221121212111212122211122111212111121221111111111111111111111111", "positions_angstrom": [[1.001, 0.464, 6.31], [0.872, 9.308, 10.074], [0.733, 9.462, 5.684], [10.414, 1.648, 5.969], [2.797, 8.928, 11.938], [9.079, 9.995, 8.648], [3.467, 5.588, 7.523], [7.79, 6.24, 5.322], [2.524, 7.428, 5.697], [0.857, 7.606, 7.635], [3.625, 1.691, 6.774], [9.263, 5.832, 5.905], [9.119, 2.078, 12.504], [4.241, 9.6, 11.745], [0.902, 5.175, 14.702], [7.457, 4.118, 12.247], [7.184, 6.614, 11.678], [1.061, 4.887, 7.872], [0.686, 10.464, 12.515], [0.24, 6.236, 8.265], [2.949, 3.075, 7.261], [9.174, 3.035, 8.002], [0.988, 7.881, 6.033], [8.042, 5.313, 11.321], [3.333, 2.627, 10.474], [4.939, 6.402, 5.374], [7.831, 2.153, 5.944], [9.766, 0.641, 12.003], [0.289, 6.399, 9.859], [4.55, 7.909, 7.454], [4.838, 2.089, 9.966], [6.599, 3.22, 8.002], [0.977, 0.293, 7.916], [2.572, 4.368, 8.135], [7.699, 2.562, 11.85], [0.058, 10.435, 9.223], [0.351, 6.34, 11.451], [7.429, 8.97, 10.48], [10.41, 6.859, 5.313], [5.377, 8.486, 12.114], [3.802, 6.824, 6.489], [7.765, 2.387, 10.248], [9.294, 2.764, 6.378], [8.048, 4.841, 9.76], [5.089, 1.95, 6.106], [6.387, 7.85, 11.023], [2.972, 4.042, 9.676], [7.906, 3.385, 8.979], [9.524, 5.573, 11.928], [3.947, 0.714, 8.007], [4.301, 0.39, 12.726], [9.305, 6.053, 7.529], [8.699, 10.121, 12.695], [6.349, 5.993, 7.484], [1.588, 5.36, 12.003], [4.826, 1.922, 12.793], [7.565, 9.588, 8.978], [6.233, 4.165, 5.547], [0.517, 7.787, 12.122], [6.339, 5.727, 5.878], [6.504, 0.295, 8.752], [4.981, 0.658, 9.223], [1.244, 9.184, 11.644], [2.498, 0.951, 5.862], [7.126, 8.416, 7.959], [6.422, 2.822, 6.415], [9.533, 4.225, 5.653], [3.547, 4.601, 14.314], [5.603, 7.199, 9.763], [2.229, 1.547, 10.487], [4.541, 9.96, 10.214], [5.906, 7.376, 8.189], [1.162, 0.596, 18.865], [9.838, 3.216, 20.011], [10.234, 8.999, 15.234], [9.901, 7.377, 23.688], [4.875, 0.529, 18.739], [2.897, 8.632, 22.104], [6.498, 1.684, 18.414], [2.9, 0.657, 22.299], [4.65, 10.044, 22.588], [6.399, 8.632, 22.106], [6.663, 8.25, 19.967], [1.153, 6.228, 24.112], [4.649, 3.421, 24.059], [9.9, 5.905, 22.302], [1.15, 8.667, 24.061], [6.398, 3.381, 22.103], [8.146, 3.42, 24.058], [8.149, 8.67, 24.064], [4.651, 0.981, 24.112], [1.402, 2.737, 13.6], [8.169, 1.942, 20.22], [2.469, 8.26, 15.769], [4.65, 4.792, 22.588], [1.15, 10.042, 22.59], [4.468, 5.544, 16.591], [6.666, 6.865, 18.36], [1.15, 3.419, 24.057], [8.149, 0.98, 24.117], [2.9, 3.382, 22.103], [7.898, 10.614, 15.981], [10.038, 4.52, 18.405], [4.65, 6.23, 24.115], [4.46, 9.813, 20.312], [9.899, 8.632, 22.106], [6.402, 0.656, 22.298], [8.522, 9.357, 14.511], [4.396, 4.52, 20.406], [6.399, 5.906, 22.299], [8.41, 7.289, 20.164], [8.149, 10.042, 22.592], [11.586, 4.526, 20.527], [2.901, 7.377, 23.686], [6.508, 3.166, 19.972], [6.119, 4.315, 18.446], [8.218, 0.519, 18.78], [9.899, 0.656, 22.303], [4.659, 2.088, 20.226], [6.4, 2.127, 23.686], [6.55, 9.717, 18.602], [9.9, 2.128, 23.688], [6.399, 7.377, 23.688], [8.148, 6.231, 24.112], [8.29, 9.814, 20.43], [11.295, 8.754, 16.856], [7.874, 7.585, 14.322], [1.15, 0.98, 24.113], [2.901, 2.129, 23.686], [9.933, 9.689, 18.339], [11.578, 9.875, 20.496], [2.995, 8.237, 19.998], [8.148, 4.793, 22.588], [2.931, 6.547, 18.725], [1.151, 4.793, 22.587], [2.623, 3.997, 18.591], [8.153, 4.414, 20.459], [9.982, 1.728, 18.564], [10.0, 8.404, 20.002], [2.902, 5.907, 22.296], [1.163, 5.751, 18.954], [4.646, 8.671, 24.058], [9.899, 3.382, 22.104], [4.892, 5.884, 18.708], [9.99, 0.897, 10.425], [1.331, 2.127, 20.335], [5.229, 8.425, 15.083], [4.844, 2.293, 14.395], [2.267, 9.266, 18.367], [7.234, 5.868, 14.86], [2.987, 1.482, 18.714], [8.324, 5.674, 18.215], [1.224, 0.344, 16.732], [6.41, 1.784, 12.418], [4.118, 8.819, 16.305], [1.903, 4.447, 13.573], [4.864, 7.248, 20.25], [6.337, 1.161, 15.313], [4.762, 4.045, 15.737], [4.392, 10.575, 16.746], [6.564, 4.072, 15.432], [10.613, 7.227, 17.98], [4.3, 2.844, 16.807], [1.143, 7.228, 20.365], [3.873, 3.019, 12.057], [2.983, 3.021, 20.004], [4.597, 7.982, 17.744], [1.261, 1.466, 15.157]]}, "run_times": ["melt and quench of 2 cells with the learned potential PET-MAD, 64 runs (168 atoms): 3,523 to 6,731 s each on 4 vCPUs (AMD EPYC, Intel Xeon).", "r²SCAN relaxation, 121 runs (168 atoms): 166 to 1,417 s each on 16 vCPUs (AMD EPYC, Intel Xeon).", "HSE06 single point, 3 runs (168 atoms): 482 to 1,076 s each on 16 vCPUs (AMD EPYC, Intel Xeon)."]}